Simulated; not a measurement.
{"material": "amorphous SiO₂/largely crystalline HfO₂ with an oxide layer of 50% In and 50% Sr", "family": "dipole layers between amorphous silica and largely crystalline hafnia", "design": {"dopant": "Sr", "codopant": "In", "share": 50}, "added_cations_1e14_per_cm2": {"In": 3.63, "Sr": 3.63}, "method": "Learned potentials made this structure. NEP89 quenched the two films, and PET-MAD relaxed them, and then, with every mass set to 25 u, melted the middle of the stack at 5000 K, held it at 3200 K for 4.5 ps, cooled it to 1400 K in 9 ps and then to 100 K, and relaxed it. r²SCAN at 500 eV (PAW, Γ point, dipole correction) then relaxed it for up to 12 steps, towards 0.12 eV/Å. Atoms tagged 0 stayed where the potentials put them, and those tagged 2 moved as one body. The undoped stacks' and crystalline oxides' values were calculated beforehand in the DFT code, with the same PAW files. A threshold shift is the vacuum step of a blank, which is the same stack with a layer of HfO₂, less this stack's.", "check_against_measurements": "This method missed its check: for six elements, differences between mean shifts were 0.32 V off, where 0.25 was allowed and predicting no change gives 0.44. That supports a large change's direction, and not its size. The other quantities are unchecked. No measured shift was compared for In. Measured with Sr alone, in other stacks: the most negative of five caps of unknown dose (Kirsch et al., Applied Physics Letters, 2008), whose shifts were 0.25 to 0.6 V in size (Sivasubramani et al., VLSI Symposium 2007).", "limits": "There is no silicon channel, gate metal or fixed charge, and the layer was put at the interface by hand. The potentials have no explicit long-range electrostatics. PET-MAD's energies favour large dipoles more than r²SCAN's do, so it probably exaggerates differences between layers. The slab's free faces can set its gap. The melt's height is fixed by an assumed volume for each oxide, which the added thickness mostly repeats.", "note": "This is one small glass. Its step scatters from glass to glass by 0.6 to 1.2 V, depending on the layer, so only the mean of many is a prediction. A state's shares are as the DFT code divides it among the atoms, and another division would give other shares.", "zero_of_the_shifts": "The blank only adds HfO₂ to HfO₂, which should shift nothing, yet its vacuum step lies 0.26 ± 0.05 V from that of the stack with no layer, for an unknown cause. So the zero of these shifts is unsure by about that much, and those from the blank were mostly more negative than the measured ones.", "threshold_shift_of_all_cells_V": {"mean": -0.814, "standard_error": 0.07, "cells": 127, "mean_from_the_stack_with_no_layer": -0.549}, "r2SCAN": {"vacuum_step_hafnia_less_silica_eV": 0.572, "slab_gap_eV": 3.449, "highest_filled_state_shares": {"Si": 0.0, "O": 0.94, "Hf": 0.03, "Sr": 0.02, "In": 0.0}, "lowest_empty_state_shares": {"Si": 0.17, "O": 0.68, "Hf": 0.02, "Sr": 0.06, "In": 0.08}, "threshold_shift_V": -1.945, "largest_force_left_eV_per_angstrom": 0.06, "dopants": {"In": {"effective_coordination_number": 4.82, "oxygen_bond_angstrom": 2.125, "share_of_its_oxygens_on_Si": 0.29, "share_of_its_oxygens_on_Hf": 0.59}, "Sr": {"effective_coordination_number": 4.62, "oxygen_bond_angstrom": 2.512, "share_of_its_oxygens_on_Si": 0.59, "share_of_its_oxygens_on_Hf": 0.35}}, "Si_O_Si_bridges": 43, "oxygens_on_one_Si": 10, "O_O_bonds": 0}, "structure_from_the_learned_potentials": {"cell_angstrom": [10.5, 10.5, 29.0], "elements": "Si Si Si O Si O Si O O O O Si Si Si Si O O Si O Si Si O O Si O Si O O Si O O Si O Si O Si Si O Si Si Si O O O O O O O O Si O O O O Si O O O O O O O O O O O O O O O O O O Hf Hf O O O O O O O O O Hf O O O O O O O O Hf O O O Hf O Hf O O Hf O Hf Hf Hf O O O Hf O O Hf Hf O O Hf O O Hf Hf O O O Hf Hf O O Hf Hf O Hf O O O O Hf Hf O O Hf O O O O O O Sr Sr Sr O Sr O In O In O O In In O", "tags": "101111000111011101011101101001101000010001110000010101001001000001010111211112112111222122212111221211221122222222112222112121111211212112121221111111111111111111", "positions_angstrom": [[5.375, 7.676, 11.002], [4.583, 10.281, 6.179], [8.283, 8.16, 11.978], [1.769, 7.441, 12.007], [1.25, 8.972, 11.797], [4.733, 1.661, 16.345], [7.96, 3.932, 8.565], [3.571, 0.845, 5.421], [2.392, 4.998, 7.683], [3.96, 3.488, 13.806], [5.826, 6.85, 9.713], [3.34, 7.153, 16.604], [2.43, 1.911, 5.938], [2.817, 3.55, 12.725], [4.806, 2.596, 10.65], [2.888, 0.64, 9.803], [4.439, 0.126, 7.782], [2.863, 6.367, 11.512], [9.932, 1.533, 7.437], [7.503, 3.554, 11.614], [8.765, 0.763, 11.416], [10.349, 8.801, 16.272], [4.771, 2.489, 8.96], [3.814, 10.377, 10.965], [8.347, 3.916, 10.175], [3.667, 1.329, 8.584], [3.018, 6.285, 9.88], [2.744, 3.464, 5.51], [8.448, 7.494, 6.736], [8.741, 7.517, 13.346], [10.218, 1.134, 11.94], [3.612, 7.319, 6.466], [2.597, 9.929, 11.905], [7.721, 10.218, 5.997], [0.664, 5.128, 5.817], [2.115, 6.365, 8.514], [6.062, 6.389, 8.204], [5.943, 3.605, 11.079], [2.249, 4.91, 6.058], [8.604, 1.15, 8.291], [9.87, 1.815, 5.834], [4.365, 6.826, 11.963], [0.537, 8.898, 10.266], [8.941, 7.476, 10.614], [9.361, 3.34, 5.496], [0.924, 1.578, 5.369], [7.606, 2.42, 8.106], [9.434, 7.773, 8.014], [8.337, 8.736, 5.695], [10.116, 7.704, 9.516], [4.711, 6.505, 7.344], [1.479, 2.694, 12.856], [7.852, 10.403, 7.61], [7.736, 1.931, 11.83], [9.651, 4.77, 6.24], [9.295, 4.494, 7.812], [0.638, 6.459, 9.202], [6.132, 10.405, 5.652], [3.072, 6.178, 5.41], [7.733, 4.437, 12.894], [4.128, 8.732, 5.88], [7.008, 7.414, 7.43], [8.808, 6.131, 5.905], [6.715, 4.896, 8.194], [2.352, 7.602, 7.476], [4.664, 9.07, 10.544], [8.712, 0.802, 5.254], [8.279, 9.787, 11.792], [2.51, 1.845, 7.565], [9.05, 0.878, 9.786], [6.649, 7.862, 11.956], [2.356, 5.084, 12.323], [8.67, 1.716, 23.673], [3.271, 10.379, 19.629], [8.426, 10.49, 19.621], [7.211, 0.165, 17.812], [4.475, 3.625, 18.001], [8.64, 3.467, 21.718], [2.178, 0.798, 14.994], [9.752, 3.277, 18.061], [0.986, 8.702, 23.746], [4.513, 8.676, 20.133], [7.304, 5.113, 19.798], [2.024, 5.352, 19.503], [4.795, 5.204, 22.202], [8.674, 8.709, 23.682], [8.638, 10.456, 21.726], [2.031, 8.713, 19.602], [5.915, 3.458, 21.906], [3.425, 1.709, 23.684], [8.643, 6.966, 21.717], [4.488, 7.147, 17.845], [0.67, 6.961, 21.917], [3.138, 3.587, 19.545], [4.634, 10.22, 18.07], [2.02, 0.159, 17.816], [3.426, 8.7, 23.673], [7.384, 6.958, 23.299], [9.799, 5.084, 19.989], [10.05, 5.213, 22.204], [2.059, 1.686, 19.908], [7.32, 8.762, 19.573], [7.379, 3.462, 23.299], [3.391, 6.938, 21.724], [8.414, 6.873, 19.597], [0.647, 1.72, 18.514], [10.05, 8.708, 22.215], [3.385, 10.461, 21.728], [3.386, 3.449, 21.719], [3.424, 5.196, 23.679], [10.051, 1.71, 22.211], [0.984, 1.71, 23.741], [0.981, 5.21, 23.736], [7.382, 10.46, 23.307], [3.374, 0.119, 16.282], [6.973, 8.767, 16.04], [0.663, 3.46, 21.92], [2.135, 10.456, 23.316], [6.235, 8.706, 23.73], [0.664, 10.457, 21.933], [8.37, 3.396, 19.608], [3.263, 6.993, 19.622], [6.23, 5.209, 23.728], [0.425, 9.331, 13.102], [8.671, 5.217, 23.669], [0.415, 5.059, 18.047], [6.186, 8.692, 17.869], [1.956, 7.139, 17.511], [9.946, 6.937, 18.292], [2.134, 6.952, 23.309], [0.455, 8.674, 18.217], [10.332, 5.194, 16.174], [4.794, 1.71, 22.208], [9.811, 8.781, 20.046], [6.232, 1.715, 23.732], [7.249, 1.646, 19.901], [9.834, 1.704, 20.104], [4.802, 8.704, 22.206], [5.812, 1.692, 18.263], [5.91, 10.459, 21.922], [7.126, 6.875, 17.983], [2.134, 3.456, 23.307], [5.916, 6.954, 21.908], [4.498, 5.283, 20.049], [3.468, 5.854, 15.686], [6.209, 4.81, 15.942], [1.763, 3.366, 17.97], [3.522, 8.607, 15.879], [8.537, 3.529, 15.767], [6.631, 6.46, 14.229], [0.298, 7.12, 14.653], [9.352, 1.197, 15.127], [0.91, 2.488, 10.475], [4.891, 1.059, 11.283], [4.383, 3.807, 15.786], [9.865, 0.051, 18.128], [5.984, 5.139, 18.114], [7.12, 3.195, 17.905], [3.357, 3.134, 11.154], [8.66, 10.029, 16.127], [0.516, 0.889, 13.874], [4.565, 1.7, 19.917]]}, "structure_after_r2SCAN": {"cell_angstrom": [10.5, 10.5, 29.0], "elements": "Si Si Si O Si O Si O O O O Si Si Si Si O O Si O Si Si O O Si O Si O O Si O O Si O Si O Si Si O Si Si Si O O O O O O O O Si O O O O Si O O O O O O O O O O O O O O O O O O Hf Hf O O O O O O O O O Hf O O O O O O O O Hf O O O Hf O Hf O O Hf O Hf Hf Hf O O O Hf O O Hf Hf O O Hf O O Hf Hf O O O Hf Hf O O Hf Hf O Hf O O O O Hf Hf O O Hf O O O O O O Sr Sr Sr O Sr O In O In O O In In O", "tags": "101111000111011101011101101001101000010001110000010101001001000001010111211112112111222122212111221211221122222222112222112121111211212112121221111111111111111111", "positions_angstrom": [[5.44, 7.752, 10.968], [4.583, 10.281, 6.179], [8.359, 8.156, 11.962], [1.724, 7.416, 11.883], [1.293, 8.971, 11.642], [5.239, 1.578, 15.785], [7.96, 3.932, 8.565], [3.571, 0.845, 5.421], [2.392, 4.998, 7.683], [4.118, 3.334, 13.505], [5.832, 6.856, 9.704], [3.736, 7.184, 15.962], [2.43, 1.911, 5.938], [2.861, 3.576, 12.604], [4.793, 2.648, 10.635], [2.915, 0.615, 9.789], [4.439, 0.126, 7.782], [2.918, 6.417, 11.476], [9.932, 1.533, 7.437], [7.538, 3.471, 11.565], [8.812, 0.748, 11.382], [10.52, 8.77, 15.774], [4.771, 2.489, 8.96], [3.873, 10.404, 10.938], [8.401, 3.871, 10.143], [3.667, 1.329, 8.584], [3.046, 6.288, 9.847], [2.744, 3.464, 5.51], [8.448, 7.494, 6.736], [8.807, 7.508, 13.32], [10.246, 1.254, 11.836], [3.612, 7.319, 6.466], [2.691, 9.817, 11.831], [7.721, 10.218, 5.997], [0.664, 5.128, 5.817], [2.115, 6.365, 8.514], [6.062, 6.389, 8.204], [5.975, 3.63, 11.046], [2.249, 4.91, 6.058], [8.604, 1.15, 8.291], [9.87, 1.815, 5.834], [4.371, 6.979, 11.915], [0.62, 8.898, 10.1], [9.021, 7.468, 10.606], [9.361, 3.34, 5.496], [0.924, 1.578, 5.369], [7.606, 2.42, 8.106], [9.434, 7.773, 8.014], [8.337, 8.736, 5.695], [10.153, 7.694, 9.48], [4.711, 6.505, 7.344], [1.476, 2.816, 12.778], [7.852, 10.403, 7.61], [7.673, 1.839, 11.706], [9.651, 4.77, 6.24], [9.295, 4.494, 7.812], [0.631, 6.406, 9.178], [6.132, 10.405, 5.652], [3.072, 6.178, 5.41], [7.964, 4.284, 12.823], [4.128, 8.732, 5.88], [7.008, 7.414, 7.43], [8.808, 6.131, 5.905], [6.715, 4.896, 8.194], [2.352, 7.602, 7.476], [4.824, 9.175, 10.48], [8.712, 0.802, 5.254], [8.357, 9.775, 11.78], [2.51, 1.845, 7.565], [9.061, 0.814, 9.751], [6.727, 7.872, 11.9], [2.463, 5.147, 12.324], [9.208, 1.622, 23.117], [3.688, 10.317, 19.077], [8.933, 10.408, 19.108], [7.627, 0.024, 17.392], [4.925, 3.462, 17.514], [9.177, 3.373, 21.163], [2.535, 0.732, 14.525], [10.209, 3.158, 17.504], [1.523, 8.608, 23.191], [5.088, 8.591, 19.525], [7.841, 5.027, 19.295], [2.547, 5.333, 18.788], [5.332, 5.111, 21.647], [9.211, 8.615, 23.127], [9.175, 10.362, 21.171], [2.546, 8.577, 18.969], [6.452, 3.364, 21.351], [3.962, 1.615, 23.129], [9.18, 6.873, 21.162], [4.781, 7.173, 17.291], [1.207, 6.867, 21.362], [3.584, 3.486, 19.001], [5.025, 10.208, 17.542], [2.464, 0.066, 17.25], [3.963, 8.606, 23.117], [7.921, 6.864, 22.744], [10.337, 4.976, 19.435], [10.588, 5.119, 21.648], [2.537, 1.598, 19.34], [7.836, 8.669, 19.152], [7.916, 3.368, 22.743], [3.928, 6.844, 21.169], [8.909, 6.801, 19.066], [1.096, 1.626, 17.943], [10.588, 8.614, 21.66], [3.922, 10.368, 21.172], [3.923, 3.355, 21.164], [3.961, 5.102, 23.123], [10.588, 1.616, 21.656], [1.521, 1.617, 23.186], [1.518, 5.116, 23.181], [7.919, 10.366, 22.751], [3.858, 0.074, 15.719], [7.063, 8.746, 15.647], [1.2, 3.366, 21.365], [2.672, 10.362, 22.761], [6.772, 8.612, 23.175], [1.201, 10.364, 21.377], [8.878, 3.292, 19.081], [3.757, 6.916, 19.115], [6.767, 5.115, 23.173], [0.409, 9.376, 12.873], [9.208, 5.123, 23.114], [0.847, 4.928, 17.482], [6.504, 8.624, 17.61], [2.229, 7.208, 16.581], [10.387, 6.828, 17.709], [2.671, 6.858, 22.754], [0.874, 8.601, 17.605], [10.746, 5.018, 15.634], [5.331, 1.616, 21.653], [10.338, 8.677, 19.479], [6.769, 1.621, 23.176], [7.741, 1.562, 19.394], [10.339, 1.63, 19.567], [5.339, 8.61, 21.651], [6.285, 1.604, 17.778], [6.447, 10.365, 21.367], [7.472, 6.826, 17.544], [2.672, 3.362, 22.752], [6.453, 6.86, 21.352], [5.007, 5.19, 19.48], [4.062, 5.88, 15.09], [6.593, 4.746, 15.576], [2.236, 3.268, 17.405], [4.044, 8.605, 15.208], [8.812, 3.524, 15.182], [6.583, 6.744, 14.296], [0.522, 6.996, 14.329], [9.478, 1.137, 14.761], [0.708, 2.852, 10.475], [4.851, 1.141, 11.324], [4.815, 3.725, 15.362], [10.34, -0.009, 17.62], [6.438, 5.016, 17.706], [7.572, 3.104, 17.42], [3.316, 3.225, 10.998], [8.806, 9.896, 15.609], [0.717, 0.876, 13.687], [5.046, 1.607, 19.412]]}, "run_times": ["melt and quench of 2 cells with the learned potential PET-MAD, 64 runs (162 atoms): 3,182 to 5,678 s each on 4 vCPUs (AMD EPYC, Intel Xeon).", "r²SCAN relaxation, 128 runs (162 atoms): 132 to 921 s each on 16 vCPUs (AMD EPYC, Intel Xeon).", "HSE06 single point, 4 runs (162 atoms): 503 to 770 s each on 16 vCPUs (AMD EPYC)."]}